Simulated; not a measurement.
{"material": "amorphous SiO₂/largely crystalline HfO₂ with an oxide layer of Eu, at 3.6×10¹⁴ cations/cm²", "family": "thinner and thicker dipole layers between amorphous silica and largely crystalline hafnia", "design": {"dopant": "Eu", "codopant": null, "share": 50, "cations": 4}, "added_cations_1e14_per_cm2": {"Eu": 3.63}, "method": "Learned potentials made this structure. NEP89 quenched the two films, and PET-MAD relaxed them, and then, with every mass set to 25 u, melted the middle of the stack at 5000 K, held it at 3200 K for 4.5 ps, cooled it to 1400 K in 9 ps and then to 100 K, and relaxed it. r²SCAN in VASP at 420 eV (PAW, Γ point, dipole correction) then relaxed it for up to 12 steps, towards 0.12 eV/Å. Atoms tagged 0 stayed where the potentials put them, and those tagged 2 moved as one body. A threshold shift is the vacuum step of a blank, which is the same stack with a layer of HfO₂, less this stack's. The learned potential is poor for open 4f shells, so it melted Y in place of Eu, and only the DFT relaxation tells the two apart. There Eu is trivalent, with its 4f electrons held in the core, so their levels are left out of the gap. Our DFT code has no PAW file of Eu, Gd or Yb with 4f in the core, so VASP calculated these cells. The undoped ones are our DFT code's. The blank's layer has as many cations as this one. What HSE06 adds to the blank is taken from a blank with eight. No cell was tested for whether bonds still join the silica to the hafnia.", "check_against_measurements": "At this dose the method failed its check. With La, Al and Y, mean shifts from the blank were 0.165 V off, where predicting no shift gives 0.166, though the three came out in the measured order. From the stack with no layer, which wasn't the check's zero, they were 0.05 V off. The measured values were interpolated or scaled from other doses, and the other elements and quantities are unchecked at this one. No measured shift was compared for Eu.", "limits": "There is no silicon channel, gate metal or fixed charge, and the layer was put at the interface by hand. The potentials have no explicit long-range electrostatics. PET-MAD's energies favour large dipoles more than r²SCAN's do, so it probably exaggerates differences between layers. The slab's free faces can set its gap. The melt's height is fixed by an assumed volume for each oxide, which the added thickness mostly repeats.", "note": "This is one small glass. Its step scatters from glass to glass by 0.6 to 1.2 V, depending on the layer, so only the mean of many is a prediction. A state's shares are of its weight inside VASP's PAW spheres, and another division would give other shares.", "zero_of_the_shifts": "The blank only adds HfO₂ to HfO₂, which should shift nothing, yet its vacuum step lies 0.21 ± 0.05 V from that of the stack with no layer, for an unknown cause. So the zero of these shifts is unsure by about that much, and those from the blank were mostly more negative than the measured ones.", "threshold_shift_of_all_cells_V": {"mean": -0.26, "standard_error": 0.078, "cells": 127, "mean_from_the_stack_with_no_layer": -0.049}, "r2SCAN": {"vacuum_step_hafnia_less_silica_eV": -1.546, "slab_gap_eV": 4.195, "highest_filled_state_shares": {"Si": 0.0, "O": 0.87, "Hf": 0.05, "Eu": 0.08}, "lowest_empty_state_shares": {"Si": 0.0, "O": 0.15, "Hf": 0.85, "Eu": 0.0}, "threshold_shift_V": 0.001, "largest_force_left_eV_per_angstrom": 0.102, "dopants": {"Eu": {"effective_coordination_number": 5.42, "oxygen_bond_angstrom": 2.287, "share_of_its_oxygens_on_Si": 0.37, "share_of_its_oxygens_on_Hf": 0.79}}, "Si_O_Si_bridges": 42, "oxygens_on_one_Si": 12, "O_O_bonds": 0}, "structure_from_the_learned_potentials": {"cell_angstrom": [10.5, 10.5, 28.0], "elements": "Si O Si Si Si O O O O Si O O Si O O O O O Si O O Si O O Si Si O Si O Si O O O O Si O O Si O Si O O O Si Si O Si Si Si O Si O O O Si O O O O O O O O Si O O O O O Si O O O Hf Hf Hf Hf Hf Hf O Hf O Hf O O O O O Hf Hf O O O O Hf O O O Hf O O O O O Hf O O O O Hf Hf Hf Hf O O O O O O O O Hf O Hf O O O Hf O O O O Hf O O O O Hf O Hf O O Hf O O Eu O O O Eu O O Eu Eu", "tags": "1111011000111011111000110010011000100100011110010011110001100100001101111212212111112121222112222111121212112122121122111121122111221122222212221111111111", "positions_angstrom": [[7.449, 1.312, 10.976], [7.239, 10.366, 11.694], [4.526, 7.774, 13.241], [2.459, 7.641, 9.605], [8.864, 7.868, 6.46], [0.185, 2.802, 12.492], [1.724, 6.644, 10.642], [5.533, 2.681, 6.797], [7.373, 4.471, 6.157], [2.384, 2.802, 9.013], [3.57, 0.55, 12.151], [9.269, 3.632, 10.24], [4.492, 4.766, 12.062], [10.433, 10.126, 8.688], [5.047, 9.872, 10.304], [8.656, 1.131, 9.884], [9.705, 7.449, 10.282], [3.4, 1.741, 9.764], [8.258, 7.366, 9.518], [9.747, 3.645, 5.508], [7.304, 3.575, 8.601], [9.928, 2.061, 5.888], [3.171, 4.032, 12.759], [1.661, 6.284, 14.618], [4.35, 5.27, 8.917], [6.373, 3.944, 7.308], [2.558, 9.052, 10.444], [0.784, 9.171, 7.676], [3.167, 4.187, 8.798], [0.263, 6.761, 11.31], [0.031, 5.203, 11.686], [6.188, 0.344, 5.778], [8.029, 0.079, 7.624], [1.421, 7.861, 8.362], [0.113, 3.688, 11.113], [2.064, 2.247, 7.55], [4.922, 0.519, 8.131], [6.023, 3.852, 14.365], [10.311, 8.581, 6.539], [8.949, 4.845, 6.29], [3.718, 6.763, 8.997], [1.216, 10.361, 12.586], [5.722, 8.288, 12.308], [8.511, 4.474, 9.13], [4.788, 0.867, 9.704], [1.906, 10.106, 6.993], [2.13, 1.106, 6.416], [6.263, 9.211, 11.132], [5.07, 1.144, 6.631], [5.334, 5.141, 7.649], [2.617, 9.756, 11.974], [3.137, 8.549, 12.945], [6.039, 1.746, 10.268], [7.843, 5.817, 9.705], [7.746, 10.481, 6.018], [3.649, 1.097, 5.833], [9.071, 6.394, 5.785], [4.838, 4.952, 10.486], [5.696, 3.932, 12.76], [9.815, 1.931, 7.518], [0.899, 1.515, 5.418], [5.687, 2.484, 15.163], [9.45, 4.824, 7.847], [9.256, 0.728, 8.456], [8.181, 7.773, 7.945], [7.981, 8.925, 5.578], [2.231, 3.63, 18.273], [7.877, 2.3, 12.149], [8.751, 1.072, 5.301], [0.288, 7.048, 14.24], [7.146, 8.27, 10.182], [1.24, 3.117, 10.11], [3.408, 8.723, 16.95], [7.108, 9.038, 22.27], [3.21, 5.053, 14.802], [8.858, 6.454, 21.171], [5.355, 1.202, 21.168], [3.619, 4.968, 18.57], [5.356, 6.451, 21.172], [7.245, 6.174, 16.893], [7.022, 5.025, 18.538], [7.144, 0.851, 16.994], [8.961, 1.932, 16.851], [10.485, 5.739, 16.959], [1.854, 10.332, 22.639], [7.792, 3.575, 17.316], [0.111, 5.045, 20.692], [1.843, 6.11, 19.024], [0.107, 9.04, 22.271], [1.856, 6.452, 21.175], [0.103, 10.294, 20.687], [1.846, 0.924, 18.896], [3.42, 5.95, 16.792], [3.604, 10.289, 20.684], [0.107, 3.788, 22.273], [7.108, 2.315, 20.881], [1.854, 2.638, 22.696], [5.343, 6.212, 18.994], [8.791, 5.179, 15.946], [3.677, 1.124, 17.065], [8.895, 5.591, 19.086], [8.858, 7.889, 22.698], [4.943, 7.81, 14.755], [5.356, 10.33, 22.641], [7.176, 10.111, 18.624], [0.108, 7.57, 20.88], [5.249, 3.756, 18.153], [7.63, 4.146, 14.408], [8.854, 10.331, 22.645], [3.53, 10.034, 18.426], [8.858, 1.202, 21.17], [3.607, 9.038, 22.269], [10.478, 10.074, 18.647], [1.856, 7.892, 22.699], [5.413, 1.007, 19.031], [1.568, 8.902, 18.608], [7.108, 10.288, 20.685], [3.606, 7.564, 20.883], [5.538, 9.039, 18.295], [8.819, 8.989, 18.385], [1.651, 1.153, 15.056], [5.474, 2.033, 17.149], [0.106, 2.322, 20.878], [1.751, 2.034, 16.968], [8.913, 1.113, 14.745], [7.107, 7.565, 20.882], [8.853, 5.08, 22.642], [8.99, 2.751, 13.694], [8.85, 1.053, 19.015], [9.437, 6.202, 14.409], [5.356, 2.638, 22.695], [3.603, 5.037, 20.689], [0.278, 4.711, 18.629], [5.194, 5.008, 15.112], [7.104, 5.039, 20.687], [3.606, 2.315, 20.881], [5.354, 5.08, 22.645], [3.605, 3.787, 22.272], [8.858, 2.639, 22.698], [1.854, 1.204, 21.167], [10.466, 2.892, 17.863], [5.357, 7.889, 22.695], [7.107, 3.786, 22.27], [1.856, 5.081, 22.652], [0.258, 7.601, 12.698], [2.376, 1.966, 13.214], [0.32, 8.278, 15.316], [9.75, 3.399, 15.502], [2.557, 3.424, 15.542], [0.165, 10.271, 14.525], [4.232, 6.202, 12.82], [0.033, 0.518, 16.853], [5.233, 7.425, 16.78], [1.676, 7.402, 17.021]]}, "structure_after_r2SCAN": {"cell_angstrom": [10.5, 10.5, 28.0], "elements": "Si O Si Si Si O O O O Si O O Si O O O O O Si O O Si O O Si Si O Si O Si O O O O Si O O Si O Si O O O Si Si O Si Si Si O Si O O O Si O O O O O O O O Si O O O O O Si O O O Hf Hf Hf Hf Hf Hf O Hf O Hf O O O O O Hf Hf O O O O Hf O O O Hf O O O O O Hf O O O O Hf Hf Hf Hf O O O O O O O O Hf O Hf O O O Hf O O O O Hf O O O O Hf O Hf O O Hf O O Eu O O O Eu O O Eu Eu", "tags": "1111011000111011111000110010011000100100011110010011110001100100001101111212212111112121222112222111121212112122121122111121122111221122222212221111111111", "positions_angstrom": [[7.421, 1.301, 10.952], [7.191, 10.378, 11.713], [4.557, 7.679, 13.166], [2.472, 7.634, 9.578], [8.864, 7.868, 6.46], [0.184, 2.724, 12.453], [1.763, 6.681, 10.67], [5.533, 2.681, 6.797], [7.373, 4.471, 6.157], [2.384, 2.802, 9.013], [3.699, 0.42, 12.114], [9.273, 3.634, 10.234], [4.532, 4.684, 12.009], [10.433, 10.126, 8.688], [5.096, 9.831, 10.224], [8.646, 1.118, 9.884], [9.754, 7.396, 10.25], [3.387, 1.728, 9.778], [8.294, 7.354, 9.508], [9.747, 3.645, 5.508], [7.304, 3.575, 8.601], [9.928, 2.061, 5.888], [3.194, 3.953, 12.668], [1.668, 6.041, 14.491], [4.35, 5.27, 8.917], [6.373, 3.944, 7.308], [2.644, 9.054, 10.351], [0.784, 9.171, 7.676], [3.167, 4.187, 8.798], [0.289, 6.726, 11.3], [0.107, 5.162, 11.669], [6.188, 0.344, 5.778], [8.029, 0.079, 7.624], [1.421, 7.861, 8.362], [0.115, 3.65, 11.103], [2.064, 2.247, 7.55], [4.922, 0.519, 8.131], [6.032, 3.651, 14.283], [10.311, 8.581, 6.539], [8.949, 4.845, 6.29], [3.718, 6.763, 8.997], [1.273, 10.277, 12.401], [5.72, 8.2, 12.196], [8.508, 4.474, 9.131], [4.774, 0.845, 9.702], [1.906, 10.106, 6.993], [2.13, 1.106, 6.416], [6.283, 9.194, 11.099], [5.07, 1.144, 6.631], [5.334, 5.141, 7.649], [2.703, 9.669, 11.89], [3.147, 8.432, 12.868], [6.016, 1.74, 10.254], [7.839, 5.818, 9.71], [7.746, 10.481, 6.018], [3.649, 1.097, 5.833], [9.071, 6.394, 5.785], [4.887, 4.916, 10.446], [5.71, 3.79, 12.685], [9.815, 1.931, 7.518], [0.899, 1.515, 5.418], [5.651, 2.282, 15.068], [9.45, 4.824, 7.847], [9.256, 0.728, 8.456], [8.181, 7.773, 7.945], [7.981, 8.925, 5.578], [2.287, 3.288, 18.072], [7.875, 2.302, 12.097], [8.751, 1.072, 5.301], [0.257, 6.777, 14.201], [7.261, 8.32, 10.192], [1.23, 3.092, 10.09], [3.457, 8.428, 16.85], [7.158, 8.605, 22.126], [3.201, 4.81, 14.717], [8.908, 6.021, 21.027], [5.406, 0.77, 21.025], [3.669, 4.605, 18.442], [5.406, 6.019, 21.028], [7.312, 5.802, 16.822], [7.064, 4.627, 18.421], [7.193, 0.505, 16.855], [9.008, 1.582, 16.73], [10.54, 5.352, 16.858], [1.905, 9.9, 22.496], [7.814, 3.189, 17.215], [0.161, 4.613, 20.548], [1.897, 5.716, 18.92], [0.157, 8.608, 22.127], [1.906, 6.02, 21.032], [0.154, 9.862, 20.543], [1.894, 0.583, 18.762], [3.438, 5.617, 16.683], [3.655, 9.857, 20.541], [0.157, 3.356, 22.129], [7.158, 1.883, 20.737], [1.904, 2.206, 22.552], [5.386, 5.805, 18.88], [8.847, 4.858, 15.882], [3.726, 0.808, 16.945], [8.948, 5.178, 18.954], [8.908, 7.457, 22.554], [5.04, 7.754, 14.656], [5.406, 9.898, 22.497], [7.232, 9.756, 18.478], [0.158, 7.138, 20.737], [5.274, 3.394, 17.999], [7.641, 3.88, 14.389], [8.905, 9.899, 22.501], [3.592, 9.71, 18.308], [8.908, 0.77, 21.026], [3.657, 8.606, 22.125], [10.519, 9.737, 18.505], [1.907, 7.46, 22.555], [5.466, 0.644, 18.893], [1.621, 8.589, 18.555], [7.159, 9.856, 20.541], [3.656, 7.132, 20.739], [5.603, 8.689, 18.189], [8.875, 8.654, 18.202], [1.696, 0.82, 14.956], [5.53, 1.683, 17.008], [0.156, 1.89, 20.734], [1.799, 1.678, 16.842], [8.943, 0.854, 14.613], [7.158, 7.132, 20.738], [8.904, 4.648, 22.498], [9.019, 2.534, 13.641], [8.895, 0.67, 18.894], [9.454, 5.854, 14.31], [5.407, 2.206, 22.551], [3.653, 4.605, 20.545], [0.351, 4.321, 18.506], [5.202, 4.832, 15.008], [7.154, 4.606, 20.543], [3.656, 1.883, 20.738], [5.405, 4.647, 22.501], [3.655, 3.354, 22.128], [8.908, 2.207, 22.554], [1.904, 0.772, 21.023], [10.509, 2.52, 17.759], [5.407, 7.457, 22.552], [7.157, 3.354, 22.126], [1.907, 4.649, 22.508], [0.206, 7.519, 12.73], [2.405, 1.833, 13.15], [0.242, 7.962, 15.32], [9.786, 3.094, 15.438], [2.556, 3.136, 15.348], [0.17, 9.933, 14.325], [4.285, 6.106, 12.775], [0.07, 0.192, 16.722], [5.315, 7.07, 16.635], [1.686, 7.089, 16.951]]}, "run_times": ["melt and quench of 2 cells with the learned potential PET-MAD, 64 runs (154 atoms): 1,886 to 5,614 s each on 4 vCPUs (AMD EPYC, Intel Xeon).", "r²SCAN relaxation in VASP, 127 runs (154 atoms): 874 to 3,984 s each on 16 vCPUs (AMD EPYC, Intel Xeon).", "HSE06 single point in VASP, 4 runs (154 atoms): 1,485 to 1,872 s each on 16 vCPUs (AMD EPYC, Intel Xeon)."]}